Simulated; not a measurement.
{"formula": "Ti5CN4", "space_group": "Immm", "property": "orbital make-up of the electronic states", "method": {"name": "r²SCAN, with Löwdin's projections of the states", "program": "our DFT code", "known_error": "In our tests on 61 crystals, our DFT code and VASP agreed within 0.05 eV on a centre and 1 point on a share nine times in ten, but another choice of orbitals often changes a share by 10 to 60% of itself, and typically moves a centre by 0.1 eV, or by 0.3 for an early metal's d and 0.7 for a metal's p."}, "notes": ["Our DFT code projects the states on free atoms' orbitals, made orthogonal by Löwdin's method, and our own script averages over energy, so counts and shares are approximate.", "A shell's centre is the mean energy of the middle 80% of its filled states, over all its element's atoms, and its marks are the means around their 10% and 90% points. Its count includes its share of the bonds, so a formally empty shell has one too.", "What a shell has below the lowest energy that is counted, as in the 2s bands of N, O and F, is left out, so its count can be short.", "Energies are from the Fermi level, and states are counted down to −12 eV. A shell may have gaps between its marks, so its centre is a mean and needn't be a level. Weight in a distant band can pull a mark far out, and the centre too.", "Densities of states are of both spins, and are converged to about 5%, except beside narrow peaks and in dips. Those at the Fermi level are averaged over about 0.1 eV, so beside a steep edge they take in its tail.", "The rest of the states lies in shells that aren't named, such as most elements' outer s, or in no orbital, as between the atoms. Most metals' empty p shells aren't projected on, so their neighbours' counts and shares take in part of that weight."], "values": {"filled_shells": {"Ti 3d": {"electrons_per_atom": 2.5, "centre_eV": -4.06, "lower_mark_eV": -6.8, "upper_mark_eV": -0.5}, "C 2p": {"electrons_per_atom": 3.4, "centre_eV": -3.94, "lower_mark_eV": -6.1, "upper_mark_eV": -2.4}, "N 2p": {"electrons_per_atom": 4.2, "centre_eV": -5.42, "lower_mark_eV": -7.0, "upper_mark_eV": -3.5}}, "states_at_the_fermi_level_per_eV_per_atom": 0.37, "mean_states_per_eV_per_atom_in_ranges_from_the_fermi_level": {"−1.5 to 0 eV": 0.23, "−0.3 to 0 eV": 0.35, "0 to 0.3 eV": 0.41, "0 to 1.5 eV": 0.61}, "shares_at_the_fermi_level_percent": {"Ti 3d": 84, "N 2p": 11, "C 2p": 3, "the rest": 2}, "states_at_the_fermi_level_per_eV_per_atom_of_its_element": {"Ti 3d": 0.62, "C 2p": 0.12, "N 2p": 0.1}}, "structure": {"cell": {"a": 3.005, "b": 4.25, "c": 15.032}, "sites": [["Ti", "2a", 0, 0, 0], ["Ti", "4i", 0, 0, 0.1999], ["Ti", "4i", 0, 0, 0.4009], ["C", "2d", 0.5, 0, 0.5], ["N", "4j", 0.5, 0, 0.1008], ["N", "4j", 0.5, 0, 0.2987]], "relaxed_in": "r²SCAN", "starting_structure": "a calculated one from the Alexandria database"}, "ground_state": {"method": "r²SCAN", "program": "our DFT code", "energy_above_hull_meV_per_atom": 7, "magnetic_order": "none"}, "notes_on_the_results": {"notes": ["Within 1.5 eV of the Fermi level the density of states, per eV and atom and averaged over about 0.1 eV, is highest (0.98) at the upper end of that range. Within 1.5 eV of the Fermi level it is lowest (0.11) at the lower end of that range."]}, "run_times": {"this_property": ["Our DFT code, r²SCAN single point with density of states (10 atoms, 12×12×12 k-mesh, 22×22×22 k-mesh for the density of states): 43 s on 16 vCPUs (AMD EPYC)."]}}